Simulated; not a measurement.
{"formula": "MgMnSiO5", "space_group": "P-1", "property": "refractive index and optical absorption", "method": {"name": "r²SCAN+U by independent particles, moved to HSE06's gap, without excitons, local fields, phonons or spin–orbit coupling", "program": "dft", "known_error": "We have no test on magnets, and in our tests on 54 other crystals with direct gaps over 1.2 eV, it missed the refractive index measured below the gap by 3% on average."}, "notes": ["In a magnet one shift for all transitions is crude, and those within an ion's own shell, which colour many such crystals, are missing.", "The onsets share the error of HSE06's gap. In our tests on 44 magnetic insulators of 3d metals, HSE06 missed the measured gap, mostly an edge of absorption, by 0.7 eV on average, and was usually too wide.", "The remaining notes are on the crystal's structure and ground state.", "In our tests on oxides, the gap in r²SCAN with a U missed measured ones by 0.5 eV on average, and was about as often too wide as too narrow.", "r²SCAN+U can choose the wrong magnetic order, or give one to a crystal that really has none."], "caution": "The crystal's structure or ground state is in some doubt; see the notes after the results.", "structure": {"cell": {"a": 5.048, "b": 5.313, "c": 6.762, "alpha": 105.61, "beta": 101.2, "gamma": 108.28}, "sites": [["Mg", "2i", 0.3508, 0.7117, 0.2701], ["Mn", "1a", 0, 0, 0], ["Mn", "1b", 0, 0, 0.5], ["Si", "2i", 0.3087, 0.6789, 0.7571], ["O", "2i", 0.0251, 0.6493, 0.8448], ["O", "2i", 0.1037, 0.9349, 0.2507], ["O", "2i", 0.2979, 0.3716, 0.6154], ["O", "2i", 0.3019, 0.8677, 0.5983], ["O", "2i", 0.4007, 0.2081, 0.0374]], "relaxed_in": "r²SCAN+U (U = 1.7 eV on Mn)", "starting_structure": "a calculated one from the Materials Project"}, "values": {"refractive_index_at_long_wavelengths": 2.08, "electronic_permittivity": 4.31, "refractive_index_at_589_nm": 2.17, "refractive_index_at_589_nm_by_polarisation": {"at 28° from b": 2.09, "at 11° from a": 2.14, "at 11° from c": 2.26}, "birefringence_at_long_wavelengths": 0.142, "birefringence_at_589_nm": 0.167, "abbe_number": 15, "onset_of_direct_absorption_at_1_per_μm_eV": 3.33, "onset_above_band_gap_eV": 0.12, "onset_of_direct_absorption_at_10_per_μm_eV": 3.39, "direct_absorption_at_589_nm_per_μm": 0, "efficiency_of_an_ideal_solar_cell_0.5_μm_thick_by_direct_absorption_percent": 1.7}, "ground_state": {"method": "r²SCAN+U", "program": "dft", "energy_above_hull_meV_per_atom": 62, "magnetic_order": "antiferromagnetic"}, "notes_on_the_results": {"notes": ["Every transition is moved up by 1.26 eV, which makes the least direct gap 3.33 eV, as in HSE06. The band gap in HSE06 is 3.22 eV, and without phonons nothing is absorbed between the two.", "The transition across r²SCAN+U's least direct gap is weak: its Kane energy 2|p|²/m is 0.03 eV, as a mean over polarisations. No transition at that point up to 3.0 eV higher has a mean Kane energy of 1 eV. But absorption is strong just above that gap, so the transition across the least direct gap doesn't describe the edge.", "The polarisations' onsets lie close together: their spread, from where one reaches 1 per μm to where all do, is 0.03 eV.", "Up to 10 eV, the mean ε₂, smoothed by 0.1 eV, has peaks of 0.66 at 3.4 eV and 5.6 at 4.9 eV.", "The remaining notes are on the crystal's structure and ground state.", "The crystal's relaxation moved far from the starting structure."]}, "run_times": {"this_property": ["HSE06 single point with band energies (32 atoms, 24 k-points, bands at 10 k-points, spin-polarised): 60 s on 16 vCPUs (AMD EPYC).", "r²SCAN+U single point with independent-particle optics (32 atoms, 120 k-points, 30-point k-mesh for the optics, 216 bands, k·p interpolation between the k-points, spin-polarised): 89 s on 16 vCPUs (AMD EPYC).", "r²SCAN+U single point with independent-particle optics (32 atoms, 120 k-points, 1 k-point for the optics, 62 empty bands, spin-polarised): 88 s on 16 vCPUs (AMD EPYC).", "Together these used 63 vCPU-minutes."]}}